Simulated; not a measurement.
{"formula": "La6C2NS3", "space_group": "C2/m", "property": "electric field gradients and quadrupole couplings", "method": {"name": "r²SCAN", "program": "dft", "known_error": "In our tests on 74 crystals, 83 quadrupole couplings of various elements lay typically 10% from the measured ones, and within 25% four times in five, though small ones can be far off."}, "notes": ["The gradients are for atoms at rest. Vzz is the tensor's principal value of largest size. A coupling is the size of eQVzz/h, for the isotope's tabulated quadrupole moment Q (Stone, IAEA, INDC(NDS)-0833, 2021). A site's number counts its element's sites in the structure's order."], "caution": "Some of these results are doubtful; see the notes after them.", "structure": {"cell": {"a": 6.859, "b": 11.875, "c": 7.15, "beta": 108.65}, "sites": [["La", "4i", 0.26, 0, 0.7843], ["La", "8j", 0.2376, 0.1657, 0.2153], ["C", "4g", 0, 0.3335, 0], ["N", "2a", 0, 0, 0], ["S", "2d", 0, 0.5, 0.5], ["S", "4h", 0, 0.1679, 0.5]], "relaxed_in": "r²SCAN", "starting_structure": "a calculated one from the Alexandria database"}, "values": {"sites": {"La1": {"Vzz_1e21_V_per_m2": 4.28, "asymmetry": 0.06, "isotope": "139La", "quadrupole_coupling_size_MHz": 21.3, "highest_NQR_line_MHz": 4.57}, "La2": {"Vzz_1e21_V_per_m2": 4.11, "asymmetry": 0.07, "isotope": "139La", "quadrupole_coupling_size_MHz": 20.4, "highest_NQR_line_MHz": 4.38}, "C": {"Vzz_1e21_V_per_m2": 0.43, "asymmetry": 0.01}, "N": {"Vzz_1e21_V_per_m2": 0.33, "asymmetry": 0.13, "Vzz_axis": "at 54° to its shortest bond (to La)", "isotope": "14N", "quadrupole_coupling_size_MHz": 0.163, "highest_NQR_line_MHz": 0.127}, "S1": {"Vzz_1e21_V_per_m2": 0.4, "asymmetry": 0.75, "isotope": "33S", "quadrupole_coupling_size_MHz": 0.674, "highest_NQR_line_MHz": 0.367}, "S2": {"Vzz_1e21_V_per_m2": 0.33, "asymmetry": 0.64, "isotope": "33S", "quadrupole_coupling_size_MHz": 0.555, "highest_NQR_line_MHz": 0.295}}}, "ground_state": {"method": "r²SCAN", "program": "dft", "energy_above_hull_meV_per_atom": 28, "magnetic_order": "none"}, "notes_on_the_results": {"notes": ["By Löwdin's projections, N's p orbital along the axis of Vzz holds 1.39 electrons, and the two across it 1.39 each on average. These counts move charge from anions to cations, so they compare only between sites with like neighbours, and to about 0.03 electron. In our tests an imbalance of under 0.2 electron followed the gradient poorly.", "At La1, La2, C, S1 and S2, a coarser mesh of k-points may change the gradient by up to a quarter, or by 0.04 × 10²¹ V/m² where it is small."]}, "run_times": {"this_property": ["r²SCAN single point with electric field gradients, 2 runs (12 atoms): 11 s (336 k-points) and 25 s (800 k-points) on 16 vCPUs (AMD EPYC).", "r²SCAN single point (12 atoms, 336 k-points): 22 s on 16 vCPUs (AMD EPYC).", "Together these used 15 vCPU-minutes."]}}